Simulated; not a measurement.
{"formula": "La2Pd3AuSn4", "space_group": "P-4m2", "property": "surface energy and work function", "of": {"face": "(1 1 2)", "termination": "PdSn, with La2PdAuSn2 at 0.67 Å beneath it as cut"}, "method": {"name": "r²SCAN on a slab", "program": "dft", "known_error": "In our r²SCAN tests, work functions were 0.2 eV too low on average and up to 0.7 (37 faces of 16 crystals), and five elements' mean surface energies within 21% of measurement; compounds' are untested."}, "notes": ["The surface stress is rough: in our test on one face of a metal, it went from 0.8 to 1.9 N/m with the mesh and the thickness.", "The cut breaks 9.7 La–Sn (3.48 to 3.61 Å), 7.3 La–Pd (3.51 to 3.55 Å), 7.3 Pd–Sn (2.68 to 2.72 Å), 2.4 Au–Sn (2.72 Å), 2.4 La–Au (3.51 Å), 2.4 Pd–Au (3.26 Å) and 2.4 Sn–Sn (3.26 Å) bonds per nm², for the two new faces together.", "The slab is bare and stoichiometric. A learned potential (PET-OMat) chose its cut and starting positions, from which r²SCAN relaxed it. A reconstruction may have been missed, and no other thickness was tried.", "The values leave out spin–orbit coupling."], "structure": {"cell": {"a": 4.611, "c": 10.844}, "sites": [["La", "2g", 0, 0.5, 0.2441], ["Pd", "1a", 0, 0, 0], ["Pd", "2g", 0, 0.5, 0.6263], ["Au", "1b", 0.5, 0.5, 0], ["Sn", "1c", 0.5, 0.5, 0.5], ["Sn", "1d", 0, 0, 0.5], ["Sn", "2g", 0, 0.5, 0.8669]], "relaxed_in": "r²SCAN", "starting_structure": "a calculated one from the Alexandria database", "slab": {"atoms": 40, "thickness_A": 11.2, "surface_cell": {"a": 6.52, "b": 12.65, "gamma": 90.0}}}, "values": {"surface_energy_J_per_m2": 0.93, "work_function_eV": 4.01, "tensile_surface_stress_averaged_over_directions_N_per_m": 1.1, "outer_atoms_move_out_from_slab_middle_A": {"Sn": -0.05, "Pd": -0.46}}, "ground_state": {"method": "r²SCAN", "program": "dft", "energy_above_hull_meV_per_atom": 0, "magnetic_order": "none"}, "run_times": {"this_property": ["The learned potential PET-OMat, first guess at the structure, which DFT may not use (10 atoms): 9 s on 4 vCPUs (AMD EPYC).", "The learned potential PET-OMat, screening and relaxations of candidate slabs, 3 runs (at most 112 atoms): from 38 s (1 face) to 5.0 min (13 faces) on 16 vCPUs, summing to 6.3 min.", "r²SCAN relaxation in a fixed cell, 3 runs (cell with vacuum): from 20 s (10 atoms, 64 k-points, 4 steps) to 1.8 min (30 atoms, 32 k-points, 8 steps) on 16 vCPUs, summing to 3.8 min.", "r²SCAN single point, 5 runs: from 15 s (10 atoms, 864 k-points) to 91 s (40 atoms, 45 k-points, cell with vacuum) on 16 vCPUs (AMD EPYC), summing to 4.0 min.", "r²SCAN single point (10 atoms, 144 k-points, cell with vacuum): 46 s on 4 vCPUs (AMD EPYC).", "Together these used 3.8 vCPU-hours.", "These runs were for 3 cuts of its faces together."]}}